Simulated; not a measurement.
{"formula": "In2TeSe2", "space_group": "I4_1md", "property": "point defect", "of": {"defect": "Se vacancy"}, "method": {"name": "DD-RSH-CAM supercell at one k-point, with the atoms held where r²SCAN+rVV10 left them after a search in PBEsol, and corrected for its size", "program": "VASP 6.6.1, with our DFT code for the band gap and the permittivities, and pydefect 0.10.1 for the correction", "known_error": "Seven anion vacancies' levels were 0.2 eV from measured ones on average."}, "notes": ["Charges from +2 to −4 were calculated, in a supercell of 50 atoms whose images lie 11.4 Å apart. There, at one mean-value k-point, away from Γ, VASP relaxed 21 defect structures with PBEsol, and then, with r²SCAN+rVV10, the best at each charge that the defect held. A relaxation stops, often at its first step in the second functional, once it is predicted to gain under 4 meV more in the first or 8 meV in the second, and that gain is counted. One that runs out of steps may have up to 50 meV left. The size correction (after Kumagai and Oba) uses a static permittivity of 7.5 to 9.4 by axis.", "VASP then ran DD-RSH-CAM on seven of the defect's structures and on the perfect cell, with the atoms held. Those are the states that were stable in r²SCAN or might become so, and the hybrid hasn't tested any other charge. The valence-band top is the perfect cell's highest level, moved by r²SCAN's step from its k-point to the true top, and the gap of 2.7 eV is DD-RSH-CAM's by our DFT code. These values leave out spin–orbit coupling, which narrows the ground state's gap by 0.16 eV. DD-RSH-CAM's share of exact exchange falls from 100% at short range to 17% at long range, which is the inverse of the crystal's electronic permittivity, and is half way between at 0.4 Å.", "Only the nearest neighbours are listed, so longer bonds may be left out.", "The remaining notes are on the crystal's structure and ground state.", "The gap in r²SCAN+rVV10 is typically 20 to 30% too narrow, by our tests.", "With spin–orbit coupling a gap in r²SCAN+rVV10 is usually too narrow, so it needn't be nearer the real one than the gap without."], "caution": "Some of these results are doubtful; see the notes after them.", "structure": {"cell": {"a": 7.698, "c": 11.441}, "sites": [["In", "8b", 0, 0.2301, 0], ["Te", "4a", 0, 0, 0.5944], ["Se", "8b", 0, 0.2458, 0.2265]], "relaxed_in": "r²SCAN+rVV10", "starting_structure": "a calculated one, made by putting other elements into a structure from the Materials Project or the Crystallography Open Database and relaxing it with the learned potential PET-OMat"}, "values": {"host_band_gap_eV": 2.7, "stable_charges": [2, 0, -1, -2], "transition_levels": [{"charges": "+2/0", "above_valence_band_eV": 0.8, "below_conduction_band_eV": 1.91}, {"charges": "0/-1", "above_valence_band_eV": 2.29, "below_conduction_band_eV": 0.42}, {"charges": "-1/-2", "above_valence_band_eV": 2.35, "below_conduction_band_eV": 0.36}]}, "ground_state": {"method": "r²SCAN+rVV10", "program": "our DFT code", "energy_above_hull_meV_per_atom": 9, "magnetic_order": "none"}, "notes_on_the_results": {"notes": ["As the Fermi level rises through the gap, the defect's charge goes from +2 to 0, then −1, then −2. (+2/0) lies 0.80 eV above the valence-band top and 1.91 eV below the conduction-band bottom. It takes more than one electron at once (negative U), and there the charge +1 lies 0.94 eV higher. (0/−1) lies 2.29 eV above the valence-band top and 0.42 eV below the conduction-band bottom. (−1/−2) lies 2.35 eV above the valence-band top and 0.36 eV below the conduction-band bottom.", "Counting from the valence-band top, the study from r²SCAN+rVV10's energies, in HSE06's gap of 2.2 eV, has (+2/0) at 0.37 eV; (0/−1) at 1.84 eV; (−1/−2) at 1.95 eV. That puts (+2/0) 1.83 eV, (0/−1) 0.36 eV and (−1/−2) 0.25 eV below HSE06's conduction-band bottom.", "At a charge of +2, one In atom nearby moves 1.3 Å away from the site, and then has 2 Se at 2.60 Å and 2 Te at 2.72 to 3.09 Å, while one other In atom moves 1.2 Å away from the site. At a charge of 0, one In atom nearby moves 1.4 Å away from the site, and then has 2 Se at 2.58 to 2.62 Å and 2 Te at 2.74 to 3.15 Å. At a charge of −1, with one unpaired electron and 62% of the atoms' spin on two In and one Te, one In atom nearby moves 1.4 Å away from the site, and then has 2 Se at 2.64 to 2.72 Å and 2 Te at 2.80 to 3.01 Å. At a charge of −2, one In atom nearby moves 1.4 Å away from the site, and then has 2 Se at 2.65 to 2.78 Å and 2 Te at 2.81 Å, while one other In atom moves 0.7 Å towards the site.", "The charge −1 is stable by only 0.03 eV, which is within this method's error, so it may not be stable at all."]}, "run_times": {"this_property": ["Our DFT code, r²SCAN DFPT permittivity and Born charges with their ground state (10 atoms, 75 k-points, further k-points of its own for the field's response): 31 s on 16 vCPUs (AMD EPYC).", "Our DFT code, RPA@r²SCAN dielectric matrix at one q-point with its ground state (10 atoms, 1 k-point, 1,414 empty bands, 150 eV screening cutoff): 32 s on 16 vCPUs (Intel Xeon).", "Our DFT code, DD-RSH-CAM single point (10 atoms, 3×3×3 k-mesh): 65 s on 16 vCPUs (Intel Xeon).", "Our DFT code, DD-RSH-CAM's screened stand-in single point with band energies (10 atoms, 3×3×3 k-mesh, bands at 1 k-point): 80 s on 16 vCPUs (Intel Xeon).", "Our DFT code, r²SCAN single point, 2 runs (10 atoms): 5 s (3×3×3 k-mesh) and 22 s (5×5×5 k-mesh) on 4 vCPUs.", "Our DFT code, r²SCAN single point with band energies (10 atoms, 3×3×3 k-mesh, bands at 42 k-points): 10 s on 16 vCPUs (Intel Xeon).", "Our DFT code, r²SCAN single point with band energies, 2 runs (10 atoms): 6 s (3×3×3 k-mesh, bands at 3 k-points) and 13 s (75 k-points, bands at 4 k-points) on 4 vCPUs.", "Our DFT code, HSE06 single point with band energies (10 atoms, 3×3×3 k-mesh, bands at 1 k-point): 40 s on 16 vCPUs (Intel Xeon).", "Our DFT code, r²SCAN DFPT Γ-point phonons, permittivity and Born charges with their ground state (10 atoms, 75 k-points, further k-points of its own for the field's response): 46 s on 16 vCPUs (AMD EPYC).", "pydefect, finite-size charge corrections, 30 runs: 2 to 4 s each on 4 vCPUs, summing to 70 s.", "Its runs, timed or not, include those on the perfect crystal, and the semilocal search for the defect's structures."]}}